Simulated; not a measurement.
{"property": "capture of carriers at a defect's level", "host": "monoclinic HfO₂", "formula": "HfO2", "space_group": "P2_1/c", "defect": "an interstitial Li", "symbol": "Li_i", "level": "(+1/0)", "series": ["Capture at the levels of Li_i in monoclinic HfO₂", "Capture at the (+1/0) level of Li_i in monoclinic HfO₂, alone and with a neighbouring defect", "Capture at the (+1/0) level of interstitials in monoclinic HfO₂", "Capture at the (+1/0) level of interstitial Li, in several hosts"], "method": "Every value is calculated by DFT, and not measured, in our plane-wave PAW DFT code. Each is under its method's name: the screened hybrid HSE06; DD-r²SCAN, which is r²SCAN with a share of 1/ε∞ = 0.22 of unscreened exact exchange; the middle-range hybrid HISS; or plain r²SCAN, whose gap is too narrow. The cell has 144 sites, on r²SCAN's lattice, with one mean-value k-point and smooth cutoffs centred on 510 eV (HSE06 and HISS) and 540 eV (DD-r²SCAN and r²SCAN). Each charge's start came from a search of many sites, shapes and spins in r²SCAN and HSE06, on an earlier build. HSE06 relaxed those starts. To find two states that a downhill path joins, one charge's structure is then given the other charge and relaxed. Each method relaxed both states at those spins, and followed each along the line through the minima, with closed shells kept unpolarised. Lower electronic states were searched for at both minima's structures, and not at the other points. The points take a looser SCF tolerance than the default, which moved a test's energy by under 0.2 meV. Where the carrier leaves its orbital on the defect, the difference of the two curves is extended as a straight line. Levels have Kumagai and Oba's correction (Phys. Rev. B 89, 195205), and count from that method's own band edges. The ions beyond the cell are added, as a second vibration that a point charge displaces, to the relaxation energies, Huang–Rhys factors, light, barriers and cross-sections. Cross-sections follow Alkauskas, Yan and Van de Walle (Phys. Rev. B 90, 075202), on each method's anharmonic curves. All take HSE06's electron–phonon coupling with the bands within 26 meV of the edge, uncorrected for the cell's charge, and a point charge's Sommerfeld factor at HSE06's harmonic mean mass. That analysis is by our own code. There is no spin–orbit coupling, dispersion term, vibrational entropy or narrowing of the gap by vibrations.", "lab_check": {"result": "This kind missed most of the marks that were set before it was compared with measurements. Only its levels passed. The figures are HSE06's, mostly for Si, Ge and GaN, and no gate oxide or silicon nitride was checked.", "levels": "Passed in HSE06 and DD-r²SCAN, and missed in the other two. 55 of 57 were found, and missed by 0.13 eV on average (10% of the gap), and by up to 0.67. DD-r²SCAN's missed by 0.13, HISS's by 0.18 and r²SCAN's by 0.28. Differences within a host missed by 0.14 eV, which is 90% of their mean size, though those over 0.2 eV had the right sign in 93% of pairs. The only three in oxides (Ga₂O₃ and ZnO) were all about 0.4 eV too shallow (34 to 71% of their depth). HSE06's gaps of GaN and AlN are 8% too narrow, and the other hybrids' 5 to 16% too wide. Oxides' gaps may be further off.", "relaxation_energies": "Missed. 20 were too large by 0.17 eV on average (53% of the measured mean), as an offset and not a factor, and the other hybrids' were larger still. In GaN about 0.07 eV of that comes from how the measured ones are defined. Changes within a host were good to 28%, and those over 0.1 eV had the right sign in 96% of pairs. Ten phonon energies were 37% too low, largely as they leave out the ions beyond the cell.", "light": "Missed. All 16 energies were too low, by 0.45 eV on average (17%; DD-r²SCAN's missed by 12% and HISS's by 11%) and by up to 1.3 in ZnO, though changes over 0.2 eV within a host all had the right sign. Ten widths in GaN were within 11% on average, but their order was unreliable.", "cross_sections": "Missed badly. 30 of 44 got a value. The 16 that release under three times their relaxation energy were off by a median factor of 10, and by up to 10⁵. The other 14 were off by a median factor of about 6,000, and by up to 10¹⁰ or more, nearly all too low, as were all 7 at attractive centres.", "barriers": "Missed. The cross-sections' own had a value for only 11, which missed by 0.02 eV on average, or as much as their size. Of the 16 classical barriers on the curves, 8 were under 0.1 eV, and the rest were 0.12 to 2.3 eV. So a high barrier or a small cross-section here doesn't show that the real capture is slow."}, "known_error": "A random sample, of 69 levels of 25 defects, was repeated in HSE06 in a cell about twice as large, at one k-point. In gaps over 2 eV the levels moved by 0.3% of the gap on average, the relaxation energies by 1.5% of their mean and the barriers by 5% of theirs. In narrower gaps those were 1.3%, 7% and 27%, the last mostly in a few cases. Cross-sections typically moved under twofold, but at worst by over 10⁵ (in Ge). By the later, fuller set of those repeats, about one in nine distances between the minima, and one in seven Huang–Rhys factors, moved by 10% or more. Searching 26 crossings in all coordinates changed their barriers by about 20% of their mean, and lowered 5 by over 0.1 eV. In a small cell, VASP's HSE06 repeated 172 sums of the two relaxation energies to 0.3% of their mean in the wider gaps, and to 0.5% in the narrower. In one more it ended in another electronic state, and was 55% higher. A barrier that rests on an extended curve is rough. Searching 61 defects again, with three times the random moves, found a lower state at 7 of their 183 stable charges (4%).", "definitions": "Q is the mass-weighted distance along the straight line from the higher charge's minimum (x = 0) to the lower's (x = 1). A charge's relaxation energy is its energy at the other's structure above its own minimum. Its phonon energy is from the cell's curvature along Q about that minimum, and its Huang–Rhys factor counts the phonons in its relaxation. A barrier on the curves is the least classical energy at which the two states meet, with the carrier at its band's edge. Tunnelling or a crossing off the line can make a real activation energy far lower, and a repulsive centre's field adds to it. Marcus's is (released − λ)²/4λ, for the mean relaxation energy λ, where the two are within twofold. A capture is inverted if it releases more than the final charge's relaxation energy. Light's energies are vertical ones, between the level and that band's edge. They're given where they lie in the gap and both charges keep the carrier on the defect, and don't show that it glows. A width is at half height, for a Gaussian. It takes one vibration along the line for all those in the cell, and so is narrower than they would give wherever soft and stiff ones both take part. A cross-section is for direct capture by many phonons alone, into one final structure, and is the coefficient over √(3kT/m), with the density-of-states mass. It leaves out capture through excited or hydrogen-like states, other vibrations, Auger capture and light, so a real one can be far larger. The carrier is taken to be in its band, though many oxides trap holes by themselves. A host's atom between the sites, with an empty site beside it, has sometimes just swung aside by about 1 Å, with its bonds whole. A small v is a vacancy.", "notes_with_values_in_HSE06_unless_they_name_another_method": ["In this host HSE06 traps a hole with no defect, about 0.11 eV from its band's edge. So a defect binds one only by as much as its level is deeper than that.", "Some of these results are doubtful; see the notes after them."], "band_gap_eV": {"HSE06": 5.72, "DD-r²SCAN": 6.58, "HISS": 6.58, "r²SCAN": 4.59}, "level_above_valence_band_eV": {"HSE06": 5.44, "DD-r²SCAN": 5.95, "HISS": 6.2, "r²SCAN": 4.57}, "distance_between_the_minima_u½Å": {"HSE06": 2.29, "DD-r²SCAN": 2.44, "HISS": 2.44, "r²SCAN": 2.0}, "longest_move_of_an_atom_Å": {"HSE06": 0.19, "DD-r²SCAN": 0.2, "HISS": 0.2, "r²SCAN": 0.17}, "part_of_each_relaxation_energy_from_ions_beyond_the_cell_eV": 0.28, "states": [{"charge": 1, "net_spin_μB": 0, "structure_in_HSE06": "One Li lies between the sites, with 5 O at 1.79 to 2.17 Å and 3 Hf at 2.43 to 2.82 Å.", "relaxation_energy_eV": {"HSE06": 1.0, "DD-r²SCAN": 1.1, "HISS": 1.12, "r²SCAN": 0.83}, "phonon_energy_meV": {"HSE06": 33, "DD-r²SCAN": 33, "HISS": 34, "r²SCAN": 33}, "Huang_Rhys_factor": {"HSE06": 25.0, "DD-r²SCAN": 28.0, "HISS": 28.0, "r²SCAN": 20.0}}, {"charge": 0, "net_spin_μB": 1, "structure_in_HSE06": "One Li lies between the sites, with 5 O at 1.82 to 2.11 Å and 2 Hf at 2.44 to 2.60 Å.", "relaxation_is_a_rough_one_from_an_extended_curve_in": "HSE06, DD-r²SCAN, HISS and r²SCAN", "relaxation_energy_eV": {"HSE06": 0.77, "DD-r²SCAN": 0.89, "HISS": 0.91, "r²SCAN": 0.66}, "phonon_energy_meV": {"HSE06": 30, "DD-r²SCAN": 31, "HISS": 31, "r²SCAN": 24}, "Huang_Rhys_factor": {"HSE06": 20.0, "DD-r²SCAN": 23.0, "HISS": 24.0, "r²SCAN": 19.0}}], "electron_capture": {"reaction": "Li_i(+1) + e⁻ → Li_i(0)", "centre": "attractive", "energy_released_eV": {"HSE06": 0.28, "DD-r²SCAN": 0.63, "HISS": 0.37, "r²SCAN": 0.02}, "barrier_rests_on_an_extended_curve_in": "HSE06, DD-r²SCAN, HISS and r²SCAN", "barrier_on_the_curves_eV": {"HSE06": 0.08, "DD-r²SCAN": 0.02, "HISS": 0.09}, "Marcus's_barrier_eV": {"HSE06": 0.1, "DD-r²SCAN": 0.03, "HISS": 0.1, "r²SCAN": 0.18}, "absorbed_light_that_frees_the_carrier_eV": {"HSE06": 1.28, "DD-r²SCAN": 1.73, "HISS": 1.49, "r²SCAN": 0.84}, "doubts_on_the_cross_section": "A value over 2.7e-14 cm² passes what s-wave scattering allows at 300 K, so it only shows that the capture is very fast.", "direct_multiphonon_cross_section_at_300_K_cm²": {"HSE06": 8.5e-14, "DD-r²SCAN": 9.1e-13, "HISS": 8.1e-14, "r²SCAN": 2.5e-15}, "its_range_among_the_hybrids_in_decades": 1.1, "in_HSE06": {"coupling_eV_per_u½Å": 0.11, "coupling_taken_at": "Li_i(0)", "Sommerfeld_factor_at_300_K": 10.0, "coefficient_at_300_K_cm³_per_s": 7.9e-07, "cross_section_cm²": {"150 K": 7.5e-14, "450 K": 9.4e-14}, "its_activation_energy_near_300_K_eV": 0.01}}, "hole_capture": {"reaction": "Li_i(0) + h⁺ → Li_i(+1)", "centre": "neutral", "energy_released_eV": {"HSE06": 5.44, "DD-r²SCAN": 5.95, "HISS": 6.2, "r²SCAN": 4.57}, "barrier_on_the_curves_eV": {"HSE06": "over 2.5", "DD-r²SCAN": "over 2.5", "HISS": "over 2.5", "r²SCAN": "over 2.5"}, "Marcus's_barrier_eV": {"HSE06": "over 2.5", "DD-r²SCAN": "over 2.5", "HISS": "over 2.5", "r²SCAN": "over 2.5"}, "emitted_light_eV": {"HSE06": 4.44, "DD-r²SCAN": 4.85, "HISS": 5.08, "r²SCAN": 3.74}, "its_width_at_0_K_eV": {"HSE06": 0.53, "DD-r²SCAN": 0.55, "HISS": 0.56, "r²SCAN": 0.52}, "doubts_on_the_cross_section": "In HSE06 the capture releases over three times its relaxation energy, where one vibration gives far too little, and other routes usually take over.", "direct_multiphonon_cross_section_at_300_K_cm²": {"HSE06": "under 1e-24", "DD-r²SCAN": "under 1e-24", "HISS": "under 1e-24", "r²SCAN": "under 1e-24"}, "in_HSE06": {"coupling_eV_per_u½Å": 0.0084, "coupling_taken_at": "Li_i(0)", "Sommerfeld_factor_at_300_K": 1.0}}, "agreement_between_methods": {"the_level_lies": {"in the gap's upper half": "HSE06, DD-r²SCAN, HISS and r²SCAN"}, "the_lower_barrier_on_the_curves_is": {"the electron's": "HSE06, DD-r²SCAN, HISS and r²SCAN"}, "the_electron's_capture_is": {"not inverted": "HSE06, DD-r²SCAN, HISS and r²SCAN"}, "the_hole's_capture_is": {"inverted": "HSE06, DD-r²SCAN, HISS and r²SCAN"}, "range_of_λ_among_the_hybrids_as_percent_of_its_mean": 14}, "atoms_in_HSE06": {"orbital_that_takes_the_carrier": "By Löwdin's projections at x = 0.5 and one k-point, which can make like atoms differ, it has 30% on Hf1 (mostly d), 16% on Hf4 (mostly d), 9% on Hf5 (mostly d) and 5% on Hf6 (mostly d), and 11% on the half of the atoms that is furthest from the defect.", "bonds_and_near_distances_that_change_most_Å_from_+1_to_0": ["Hf1–Hf4 3.38 → 3.21", "O6–Hf6 2.251 → 2.118", "O5–Li1 2.173 → 2.052", "O4–Li1 2.162 → 2.055", "O4–Hf1 2.114 → 2.198", "O3–Hf1 2.180 → 2.252", "Hf3–Li1 2.824 → 2.892"], "columns": "atom | place at x = 0, in Å from the defect's middle | move to x = 1, in Å | moments at x = 0 and 1, in μB | Bader charges likewise", "nearest_atoms": ["Li1 | 0.00 0.00 0.00 | 0.06 0.04 0.10 | 0.00 0.01 | 0.87 0.87", "O1 | 0.95 -1.42 -0.54 | -0.01 0.01 0.01 | 0.00 0.00 | -1.41 -1.41", "O2 | 0.39 1.08 -1.46 | 0.00 -0.01 -0.01 | 0.00 0.00 | -1.41 -1.41", "O3 | -1.78 -0.92 0.40 | -0.02 0.01 0.00 | 0.00 0.01 | -1.44 -1.44", "O4 | 0.47 -0.56 2.04 | 0.01 0.02 0.00 | 0.00 0.01 | -1.39 -1.40", "O5 | -0.04 1.90 1.05 | 0.06 -0.01 -0.05 | 0.00 0.03 | -1.39 -1.40", "Hf1 | -1.33 0.54 1.96 | -0.04 0.09 0.02 | 0.00 0.32 | 2.73 2.47", "Hf2 | 2.24 0.06 -1.31 | 0.00 0.00 -0.01 | 0.00 0.00 | 2.75 2.75", "Hf3 | -0.79 -2.58 -0.82 | -0.01 0.02 0.01 | 0.00 0.00 | 2.76 2.76", "O6 | -2.84 1.66 2.85 | -0.17 -0.04 0.08 | 0.00 0.06 | -1.40 -1.45", "Hf4 | -3.46 3.10 1.38 | 0.07 -0.03 0.03 | 0.00 0.18 | 2.77 2.66", "Hf5 | -1.67 2.69 4.47 | -0.01 0.00 -0.03 | 0.00 0.10 | 2.77 2.71", "Hf6 | -3.90 0.06 4.03 | 0.01 -0.01 0.01 | 0.00 0.04 | 2.77 2.75"]}, "curves_in_HSE06": {"columns": "x | Q in u½Å | the cell's energy in eV above its own minimum, of Li_i(+1) | of Li_i(0). Brackets mark a point that the curve leaves out, as one charge's electrons are changing their state there or before it, and a dash one that wasn't obtained.", "points": ["-1.97 | -4.52 | 2.597 | (2.738)", "-1.44 | -3.30 | 1.396 | (1.568)", "-0.93 | -2.14 | 0.596 | (0.792)", "-0.45 | -1.02 | 0.137 | (0.351)", "0.00 | 0.00 | 0.000 | (0.214)", "0.25 | 0.57 | 0.044 | (0.197)", "0.50 | 1.15 | 0.176 | 0.114", "0.75 | 1.72 | 0.399 | 0.032", "1.00 | 2.29 | 0.714 | 0.000", "1.53 | 3.52 | 1.700 | 0.176", "1.97 | 4.52 | 2.829 | 0.618", "2.43 | 5.58 | 4.347 | 1.411", "2.91 | 6.68 | 6.264 | 2.609"]}, "host_crystal": {"primitive_cell_Å": ["5.1136 0.0000 -0.0068", "0.0000 5.1816 0.0000", "-0.8647 0.0000 5.2237"], "supercell_matrix": [[-1, 2, -1], [1, 2, 1], [2, -1, -1]], "nearest_image_Å": 12.4, "means_over_directions_in_r²SCAN": {"optical_permittivity": 4.55, "static_permittivity": 17.6, "mean_longitudinal_optical_phonon_meV": 83}, "masses_of_one_band_and_valley_in_HSE06": {"electron": {"density_of_states": 1.6, "harmonic_mean": 1.3}, "hole": {"density_of_states": 3.1, "harmonic_mean": 2.7}}}, "notes_on_the_results": {"notes_with_values_in_HSE06_unless_they_name_another_method": ["Li_i(0) is never the lowest charge (a negative U), by at least 0.01 eV: +1 and -1 are equal at 5.43 eV from the valence band's edge."]}, "run_times": ["HSE06 relaxation and search for lower electronic states in our DFT code, 3 runs (145 atoms): 26 to 30 s each on one H200.", "HSE06 in our DFT code: both charges' relaxations, the points of both curves, and the searches for lower electronic states (145 atoms): 210 s on one H200.", "HSE06 relaxation of the perfect supercell, and band edges in the primitive cell, in our DFT code (144 atoms): 19 s on one H200.", "HSE06 electron–phonon couplings with the band edges in our DFT code (145 atoms): 102 s on one H200.", "DD-r²SCAN in our DFT code: both charges' relaxations, the points of both curves, and the searches for lower electronic states (145 atoms): 273 s on one H200.", "DD-r²SCAN relaxation of the perfect supercell, and band edges in the primitive cell, in our DFT code (144 atoms): 17 s on one H200.", "HISS in our DFT code: both charges' relaxations, the points of both curves, and the searches for lower electronic states (145 atoms): 264 s on one H200.", "HISS relaxation of the perfect supercell, and band edges in the primitive cell, in our DFT code (144 atoms): 49 s on one H200.", "r²SCAN in our DFT code: both charges' relaxations, the points of both curves, and the searches for lower electronic states (145 atoms): 1,151 s on 32 vCPUs (Intel Xeon).", "r²SCAN relaxation of the perfect supercell, and band edges in the primitive cell, in our DFT code (144 atoms): 20 s on 32 vCPUs (AMD EPYC)."]}